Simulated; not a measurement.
{"formula": "Y3Mg3C", "space_group": "Fd-3m", "property": "optical response and colour of a metal", "method": {"name": "r²SCAN", "program": "dft", "known_error": "In our tests on 21 metals, its reflectance near 633 nm missed the measured one by 4 percentage points in the median, but by 19 to 28 in copper, TiN and AuAl₂, and in an earlier test by 38 in VN."}, "notes": ["The spectrum is that of independent particles, without local fields or spin–orbit coupling. The free electrons' damping isn't calculated, but taken as 0.1 eV. The transitions between bands are smeared by 0.1 eV, and their lifetimes, which would smooth peaks and dips, are left out.", "A reflectance is a flat surface's at normal incidence, and the colour is that of its mirror reflection in daylight. They and ε are means over polarisations. The film is free-standing and has that mean ε, and the sunlight is AM1.5G. The sphere is far smaller than the wavelength, and a value for a range is a mean over photon energy.", "The lowest plasmon is taken as the first energy at which ε₁ rises through zero with an ε₂ under 2, or under 5 if that zero is sharp. The strongest peak of energy loss can lie far higher. Over 8 eV ε₁ often grazes zero, so the plasmon can be many eV wide, and another zero could have counted. Its energy hasn't been tested against measurement."], "structure": {"origin_choice": 2, "cell": {"a": 13.763}, "sites": [["Y", "48f", 0.4396, 0.125, 0.125], ["Mg", "16c", 0, 0, 0], ["Mg", "32e", 0.2043, 0.2043, 0.2043], ["C", "16d", 0.5, 0.5, 0.5]], "relaxed_in": "r²SCAN", "starting_structure": "a calculated one from the Alexandria database"}, "values": {"unscreened_plasma_energy_of_free_electrons_eV": 1.85, "lowest_plasmon_eV": 12.36, "interband_onset_eV": null, "reflectance_percent": {"450 nm": 50, "550 nm": 55, "633 nm": 60, "650 nm": 60}, "permittivity_at_633_nm": {"ε1": -6.8, "ε2": 16}, "interband_ε2": {"0.5 eV": 37, "0.75 eV": 42, "1 eV": 35, "1.25 eV": 33, "1.5 eV": 21, "2 eV": 15, "3 eV": 8.4, "5 eV": 4.5}, "plasmonic_quality_−ε1/ε2_at_633_nm": 0.43, "colour_CIELAB": {"L*": 79, "a*": 3, "b*": 6, "C*": 7}, "sunlight_absorbed_by_an_opaque_piece_percent": 42, "daylight_through_a_10_nm_film_percent": 34, "absorption_of_a_small_sphere_in_water_um2_per_um3": {"400 to 700 nm": 24, "700 to 1350 nm": 5.6}, "mean_interband_ε2_from_800_to_2500_nm": 34}, "ground_state": {"method": "r²SCAN", "program": "dft", "energy_above_hull_meV_per_atom": 12, "magnetic_order": "none"}, "notes_on_the_results": {"notes": ["The mean ε₁ first rises through zero at 0.56 eV, but with an ε₂ of 38 that is too damped to count as a plasmon. The lowest zero that is sharp, or has little loss, is the plasmon at 12.36 eV.", "Up to 8 eV, the mean ε₂ of the transitions between bands has a local peak of 3.9 at 7.1 eV. It is already over 1 at 0.3 eV, the lowest energy that is looked at, so no onset is given. A clear window, in which it stays under 1 just above the plasmon, is looked for only where the plasmon lies under 5 eV.", "The absorption of a small sphere of it in water has no strong, clear peak between 0.5 and 5 eV, but rises to 108 μm² per μm³ by 5 eV. The sphere's plasmon needs ε₁ near −3.5 and a small ε₂."]}, "run_times": {"this_property": ["r²SCAN single point with independent-particle optics (28 atoms, 5×5×5 k-mesh, 377 bands, k·p interpolation between the k-points): 30 s on 16 vCPUs (AMD EPYC)."]}}